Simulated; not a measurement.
{"formula": "BiVSe2", "space_group": "C2", "property": "electric field gradients and quadrupole couplings", "method": {"name": "r²SCAN", "program": "dft", "known_error": "In our tests on 74 crystals, none a known magnet or with a U, 83 quadrupole couplings lay typically 10% from the measured ones, but small ones can be far off, and in four salts with nearly degenerate d orbitals Fe's Mössbauer splittings were mostly 1.6 to 3 times too large."}, "notes": ["The gradients are for atoms at rest. Vzz is the tensor's principal value of largest size. A coupling is the size of eQVzz/h, for the isotope's tabulated quadrupole moment Q (Stone, IAEA, INDC(NDS)-0833, 2021, and for Bi arXiv:2503.19488). A site's number counts its element's sites in the structure's order. The gradients are calculated with harder PAW data than usual, which can change the gradients at elements other than Bi by about a tenth.", "Spin–orbit coupling is left out, which can move the gradients at and beside Bi. In our tests it moved some heavy elements' by next to nothing, and Bi's in Bi₂Se₃ by over half.", "The gradients are those of the magnetic state, whose order, uneven filling of the orbitals or slight distortion can give a site a gradient or an asymmetry that the structure's symmetry forbids. Where it makes a site's atoms differ, the largest is given. An NQR line leaves out the hyperfine field of that order, which would split it.", "The remaining notes are on the crystal's structure and ground state.", "Without a U, r²SCAN can turn an insulating sulfide or selenide with moments into a metal, as r²SCAN did GaV₄S₈ in our tests, though most such metals had no gap in HSE06 either.", "r²SCAN can give a metal moments that are too large, or that the real one lacks, and can choose the wrong order."], "caution": "Some of these results are doubtful; see the notes after them.", "structure": {"cell": {"a": 17.515, "b": 3.669, "c": 6.171, "beta": 95.57}, "sites": [["Bi", "2a", 0, 0, 0], ["Bi", "2b", 0, 0.3629, 0.5], ["V", "4c", 0.2484, 0.4485, 0.2777], ["Se", "4c", 0.1638, 0.4462, 0.5704], ["Se", "4c", 0.1719, 0.9519, 0.0622]], "relaxed_in": "r²SCAN", "starting_structure": "a calculated one from the Alexandria database"}, "values": {"sites": {"Bi1": {"Vzz_1e21_V_per_m2": 59.2, "asymmetry": 0.0, "Vzz_axis": "towards a neighbouring Se", "isotope": "209Bi", "quadrupole_coupling_size_MHz": 604, "highest_NQR_line_MHz": 101}, "Bi2": {"Vzz_1e21_V_per_m2": 65.4, "asymmetry": 0.0, "Vzz_axis": "towards a neighbouring Se", "isotope": "209Bi", "quadrupole_coupling_size_MHz": 668, "highest_NQR_line_MHz": 111}, "V": {"Vzz_1e21_V_per_m2": 3.18, "asymmetry": 0.69, "isotope": "51V", "quadrupole_coupling_size_MHz": 4.0, "highest_NQR_line_MHz": 0.814}, "Se1": {"Vzz_1e21_V_per_m2": 7.93, "asymmetry": 0.11}, "Se2": {"Vzz_1e21_V_per_m2": 11.9, "asymmetry": 0.22}}}, "ground_state": {"method": "r²SCAN", "program": "dft", "energy_above_hull_meV_per_atom": 73, "magnetic_order": "antiferromagnetic"}, "notes_on_the_results": {"notes": ["By Löwdin's projections, Bi1's p orbital along the axis of Vzz holds 0.75 electrons, and the two across it 1.03 each on average; Bi2's p orbital along the axis of Vzz holds 0.72 electrons, and the two across it 1.04 each on average. These counts move charge from anions to cations, so they compare only between sites with like neighbours, and to about 0.03 electron. In our tests such counts followed large changes of a gradient, but not always those of about 10%.", "At V, Se1 and Se2, a coarser mesh of k-points may change the gradient by up to a quarter, or by 0.04 × 10²¹ V/m² where it is small.", "The remaining notes are on the crystal's structure and ground state.", "Spin–orbit coupling takes the ground state's density of states at the Fermi level from 0.17 to 0.22 per eV per atom."]}, "run_times": {"this_property": ["r²SCAN single point with electric field gradients, 2 runs (16 atoms, spin-polarised, 800 eV cutoff): 5.4 min (224 k-points) and 25 min (486 k-points) on 16 vCPUs (AMD EPYC).", "r²SCAN single point (16 atoms, 240 k-points, spin-polarised): 3.5 min on 16 vCPUs (AMD EPYC).", "Together these used 9.0 vCPU-hours."]}}